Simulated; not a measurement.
{"formula": "C15H11NOS2", "space_group": "P-1", "property": "Bader charges", "method": {"name": "r²SCAN+rVV10, with Bader's analysis of the density", "program": "our DFT code", "known_error": "In our tests on over 100 crystals, our DFT code's and VASP's mean charges of an element differed by 0.01 e in the median, and by about 0.3 e at most, in perchlorates, where our DFT code's match a calculation with all the electrons."}, "notes": ["Sites are numbered by element in the order of the structure's list, and are given only where an element's atoms differ by 0.05 e or more.", "A Bader charge is not an oxidation state: in a salt it's usually smaller, and in an alloy it also counts how the atoms share the space.", "Our own script averages the atoms' charges, and gives any maximum of the density on a bond between two like atoms of a non-metal or metalloid to those atoms.", "The remaining notes are on the crystal's structure and ground state.", "In a crystal of molecules, the gap in r²SCAN+rVV10 was typically 35 to 45% narrower than by G₀W₀ in our tests."], "values": {"mean_charges_e": {"C": 0.09, "H": 0.06, "O": -1.18, "N": -1.25, "S": 0.22}, "charges_of_unlike_sites_e": {"C1": -0.01, "C2": -0.02, "C3": -0.18, "C4": -0.02, "C5": -0.03, "C6": -0.04, "C7": -0.02, "C8": -0.02, "C9": 0.01, "C10": 0.95, "C11": 0.49, "C12": 0.52, "C13": -0.03, "C14": -0.03, "C15": -0.24, "H1": 0.02, "H2": 0.05, "H3": 0.03, "H4": 0.11, "H5": 0.09, "H6": 0.09, "H7": 0.05, "H8": 0.07, "H9": 0.05, "H10": 0.06, "H11": 0.04, "S1": 0.14, "S2": 0.3}, "mean_basin_volumes_Å3": {"C": 10.1, "H": 6.6, "O": 17.7, "N": 15.8, "S": 25.2}}, "structure": {"cell": {"a": 5.542, "b": 9.475, "c": 12.05, "alpha": 85.32, "beta": 88.01, "gamma": 85.29}, "sites": [["C", "2i", 0.0169, 0.201, 0.4017], ["C", "2i", 0.0219, 0.3331, 0.4615], ["C", "2i", 0.0248, 0.9485, 0.2957], ["C", "2i", 0.1744, 0.0099, 0.6374], ["C", "2i", 0.1777, 0.8839, 0.5856], ["C", "2i", 0.2135, 0.1583, 0.3331], ["C", "2i", 0.2181, 0.0342, 0.2796], ["C", "2i", 0.2845, 0.3256, 0.0166], ["C", "2i", 0.2703, 0.7599, 0.877], ["C", "2i", 0.3, 0.6996, 0.2731], ["C", "2i", 0.3626, 0.4026, 0.1013], ["C", "2i", 0.3652, 0.569, 0.2172], ["C", "2i", 0.3511, 0.8341, 0.9608], ["C", "2i", 0.4295, 0.2084, 0.9866], ["C", "2i", 0.414, 0.6407, 0.8469], ["H", "2i", 0.0936, 0.4187, 0.4071], ["H", "2i", 0.14, 0.3144, 0.5332], ["H", "2i", 0.1583, 0.6307, 0.5083], ["H", "2i", 0.1162, 0.3599, 0.9755], ["H", "2i", 0.1006, 0.7923, 0.837], ["H", "2i", 0.3246, 0.0766, 0.6253], ["H", "2i", 0.2409, 0.9257, 0.9876], ["H", "2i", 0.3304, 0.8531, 0.5316], ["H", "2i", 0.3656, 0.2235, 0.3216], ["H", "2i", 0.3712, 0.0041, 0.2257], ["H", "2i", 0.3745, 0.149, 0.9199], ["O", "2i", 0.4282, 0.7388, 0.3425], ["N", "2i", 0.2423, 0.5216, 0.1401], ["S", "2i", 0.0248, 0.7914, 0.2261], ["S", "2i", 0.3613, 0.5261, 0.7483]], "relaxed_in": "r²SCAN+rVV10", "starting_structure": "a measured one from the Crystallography Open Database"}, "ground_state": {"method": "r²SCAN+rVV10", "program": "our DFT code", "energy_above_hull_meV_per_atom": 196, "magnetic_order": "none"}, "notes_on_the_results": {"notes": ["The remaining notes are on the crystal's structure and ground state.", "Its volume ends 8% smaller than in the measured structure from which it began. The calculation leaves out thermal and zero-point expansion."]}, "run_times": {"this_property": ["Our DFT code, r²SCAN+rVV10 single point with Bader charges (60 atoms, 64 k-points): 24 s on 16 vCPUs (AMD EPYC)."]}}